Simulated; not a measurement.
{"formula": "MnGaMoO6", "space_group": "P4_2nm", "property": "piezoelectric response", "method": {"name": "r²SCAN+U (U = 1.7 eV on Mn and 2.7 eV on Mo), from the Berry phases and stresses of strained cells, the Born charges and the vibrations at Γ, at 0 K, with those charges from Berry phases, and with the electronic permittivity in HSE06, in its magnetic order", "program": "dft", "known_error": "In our tests of r²SCAN on three crystals like wurtzite, d₃₃ was 2 to 20% from the measured one, and a soft crystal's coefficients, or those whose electrons' and atoms' parts largely cancel, can be much further off; none of those tests was on a magnet."}, "notes": ["Perturbation theory here doesn't take r²SCAN with spin, so the electronic permittivity, on which k² and g rest in part, is HSE06's. In our tests HSE06's electronic permittivity was 5% below the measured one in MnO, and 7 to 25% below PBEsol+U's in four oxides.", "The coefficients are the independent ones of one domain, in Voigt's notation, with x along a and y in the plane of a and b. e is for a held strain, and d for a free crystal. Both change sign in the inverted crystal.", "The remaining notes are on the crystal's structure and ground state.", "The gap in r²SCAN+U may be too narrow, but a U on Mo or W can also open a gap in a crystal that is really a metal.", "r²SCAN+U can choose the wrong magnetic order, or give one to a crystal that really has none."], "caution": "Some of these results are doubtful; see the notes after them.", "values": {"largest_longitudinal_e_C_per_m2": 0.28, "largest_longitudinal_d_pC_per_N": 0.9, "largest_shear_d_pC_per_N": 2.2, "size_of_hydrostatic_d_pC_per_N": 0.5, "largest_longitudinal_g_mV_m_per_N": 3.9, "largest_thickness_coupling_k2_percent": 0.1, "largest_shear_thickness_coupling_k2_percent": 0.2, "largest_clamped_film_e31f_C_per_m2": 0.32, "largest_harvesting_figure_GPa": 0.42, "e_C_per_m2": {"e15": -0.29, "e31": -0.16, "e33": 0.03}, "d_pC_per_N": {"d15": -2.2, "d31": -0.5, "d33": 0.4}, "elastic_constants_GPa": {"C11": 306, "C12": 195, "C13": 166, "C33": 474, "C44": 131, "C66": 216}}, "structure": {"cell": {"a": 4.508, "c": 8.978}, "sites": [["Mn", "2a", 0, 0, 0], ["Ga", "2a", 0, 0, 0.334], ["Mo", "2a", 0, 0, 0.6672], ["O", "4c", 0.1918, 0.1918, 0.8383], ["O", "4c", 0.1959, 0.1959, 0.1632], ["O", "4c", 0.2002, 0.2002, 0.4995]], "relaxed_in": "r²SCAN+U (U = 1.7 eV on Mn and 2.7 eV on Mo)", "starting_structure": "a calculated one from the Alexandria database"}, "ground_state": {"method": "r²SCAN+U", "program": "dft", "energy_above_hull_meV_per_atom": 39, "magnetic_order": "ferromagnetic"}, "notes_on_the_results": {"notes": ["The longitudinal e is largest in size along any direction 56° from c, at −0.28 C/m². Of that, −0.06 comes from the electrons with the atoms held, and −0.22 from the atoms' shifts, to which the vibration at 562 cm⁻¹ (93% O, by kinetic energy) gives −0.32.", "A plate's most nearly longitudinal thickness vibration has a coupling k² of up to 0.1%, with the plate's normal along (x, y, z) = (0.87, 0.00, 0.50). Along it, the static permittivity with the cell held is 27.9, and the stiffness against stretching is 362 GPa. A shear thickness vibration's k² is up to 0.2%, with the normal along any direction normal to c. Its motion is along (x, y, z) = (0.00, 0.00, 1.00) if the normal lies along x, with an e of 0.29 C/m² in size and a stiffness at zero field of 131 GPa. The static permittivity along that normal is 30.1.", "In a film that its substrate holds in the plane, the transverse coefficient e₃₁,f, which is the charge on its faces for a stretch in the plane, is up to 0.32 C/m² in size, with the film's normal along (x, y, z) = (0.87, 0.00, 0.49). With that normal, e₃₁,f is +0.32 C/m² for a stretch along (x, y, z) = (−0.49, 0.00, 0.87), against +0.04 for one across that. Of the +0.32, +0.05 comes from the electrons with the atoms held, and +0.27 from the atoms' shifts, to which the vibration at 562 cm⁻¹ (93% O, by kinetic energy) gives +0.45. The harvesting figure e₃₁,f²/ε is up to 0.42 GPa, with the normal along (x, y, z) = (0.60, 0.60, 0.53), where the film's relative permittivity is 27.6.", "In size, the largest longitudinal d is 0.9 pC/N, along any direction 57° from c. The largest voltage coefficient g of a plate with electrodes on its faces, which is d over the free crystal's permittivity, both along its normal, is 3.9 mV m/N, along any direction 55° from c. The largest shear coefficient of any cut is 2.2 pC/N in size, with the field along any direction normal to c, and the shear in a plane that contains the field. The hydrostatic coefficient, which is the polarisation that an equal pressure on all sides gives, is 0.5 pC/N in size. For a field along the polar axis, in whichever sense gives the larger result, the least of the three principal strain coefficients is −0.4 pC/N. That is no further from zero than its error of 0.8 pC/N, so its sign isn't settled.", "For comparison, the crystal was relaxed again and calculated wholly in PBEsol, with a U of 3.9 eV on Mn and 4.38 eV on Mo. Its volume there is 0.2% larger. Its gap on the k-mesh is then 0.79 eV. That gives a largest longitudinal e of 0.27 C/m² and d of 1.0 pC/N. That relaxation, and any run in PBEsol with phonons or Berry phases, count in this record's times, but not in its values.", "The remaining notes are on the crystal's structure and ground state.", "The gap depends on the magnetic order: on the k-points of the final runs in r²SCAN+U, an order with opposed spins at +1.6 meV per Mn or Mo atom has a gap about 0.5 eV wider than the given order's."]}, "run_times": {"this_property": ["r²SCAN+U finite-difference Γ-point phonons with their ground state (18 atoms, 128 k-points, spin-polarised): 6.3 min on 16 vCPUs (Intel Xeon).", "r²SCAN+U single point with Berry-phase polarisation, 27 runs (18 atoms, spin-polarised): from 9 s to 1.8 min (both of those: 320 k-points) on 16 vCPUs, summing to 23 min.", "HSE06 single point (18 atoms, 75 k-points, spin-polarised): 77 s on 16 vCPUs (AMD EPYC).", "HSE06 DFPT permittivity and Born charges with their ground state (18 atoms, 75 k-points, further k-points of its own for the field's response, spin-polarised): 7.8 min on 32 vCPUs (Intel Xeon).", "PBEsol+U single point, 6 runs (18 atoms, spin-polarised): from 6 s (36 k-points, light settings) to 45 s (256 k-points) on 4 vCPUs (AMD EPYC), summing to 95 s.", "PBEsol+U search for the lowest filling of the orbitals, 2 runs (18 atoms, 18 k-points, spin-polarised, light settings): 6 to 30 s each on 4 vCPUs (AMD EPYC).", "PBEsol+U relaxation (18 atoms, 100 k-points, spin-polarised, 5 steps): 24 s on 16 vCPUs (Intel Xeon).", "PBEsol+U single point with band energies (18 atoms, 192 k-points, bands at 74 k-points, spin-polarised): 11 s on 16 vCPUs (AMD EPYC).", "PBEsol+U single point with band energies (18 atoms, 192 k-points, bands at 18 k-points, spin-polarised): 17 s on 4 vCPUs (AMD EPYC).", "PBEsol+U DFPT Γ-point phonons, permittivity and Born charges with their ground state (18 atoms, 128 k-points, further k-points of its own for the field's response, spin-polarised): 4.1 min on 16 vCPUs (Intel Xeon).", "PBEsol+U single point with Berry-phase polarisation, 5 runs (18 atoms, 500 k-points, spin-polarised): 23 to 72 s each on 16 vCPUs, summing to 3.6 min.", "Together these used 15 vCPU-hours."]}}